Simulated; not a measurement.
{"formula": "CdSO4", "space_group": "Pmn2_1", "property": "relaxed structure and ground state", "method": {"name": "r²SCAN+D3", "program": "dft", "in_general": "The crystal is relaxed with density functional theory in a plane-wave PAW code, using r²SCAN+D3, with spin. That is r²SCAN, a meta-GGA functional, with the D3(BJ) correction for dispersion forces. DFT starts from a learned potential's guess (PET-MAD or PET-OMat) where that lies near the starting structure, and from the starting structure too where the guess goes far. A few collinear magnetic orders are tried wherever a moment survives, and the relaxation keeps the starting symmetry unless such an order lowers it. All this is at 0 K, for perfectly ordered crystals, without zero-point energy, spin–orbit coupling or a Hubbard U. D3 adds an attraction between pairs of atoms, whose strength goes by their elements and their numbers of neighbours. It is used with Becke–Johnson damping and without its three-body term. D4 has one, but its pair terms differ too, since they depend on charges and have other fitted numbers. In the binding between layers, chains or molecules, that difference outweighed the triples in about half of 38 crystals that we compared. For some elements the pairs' strength can change abruptly with the number of neighbours, which put steps of up to 75 meV per atom in the energies of their measured crystals as we scaled the cells. Such steps turned up with Cr, Mn, Fe, Co, Ni, Ge, Mo, Tc, Ru, Pd, In, Sn, W, Re, Tl and Pb, though seldom with some of them.", "caveats": ["This is the usual orthorhombic CdSO₄. We have no sound structure of the trigonal form that has also been reported."]}, "structure": {"cell": {"a": 6.576, "b": 4.674, "c": 4.703}, "sites": [["Cd", "2a", 0, 0.1429, 0], ["S", "2a", 0, 0.6635, 0.4832], ["O", "2a", 0, 0.3537, 0.4255], ["O", "2a", 0, 0.6989, 0.7955], ["O", "4b", 0.1795, 0.8039, 0.3516]], "relaxed_in": "r²SCAN+D3", "starting_structure": "a measured one from the Crystallography Open Database", "before_relaxation": {"space_group": "Pmn2_1", "cell": {"a": 6.558, "b": 4.698, "c": 4.719}, "sites": [["Cd", "2a", 0, 0.1416, 0], ["S", "2a", 0, 0.6657, 0.4806], ["O", "2a", 0, 0.36, 0.4203], ["O", "2a", 0, 0.7009, 0.7921], ["O", "4b", 0.1798, 0.8052, 0.3513]]}}, "values": {"volume_Å3_per_atom": 12.05, "density_g_per_cm3": 4.79, "formation_energy_eV_per_atom": -1.564, "band_gap_eV": 4.06, "least_direct_gap_eV": 4.41, "magnetic_order": "none"}, "measured": ["Measured at an unlisted temperature: a = 6.558 Å, b = 4.698 Å and c = 4.719 Å (Zeitschrift für Kristallographie 153, 121, 1980; COD 8103529). The relaxed volume is 0.6% smaller. In the measured cell, the relaxed fractional coordinates put every atom within 0.04 Å of its measured place."], "notes_on_the_results": {"notes": ["Relaxed CdSO₄: space group Pmn2_1, 12 atoms in the primitive cell, 12.05 Å³ per atom, 4.79 g/cm³", "Neighbours: Cd has 8 O (4 at 2.23 to 2.29 and 4 at 2.58 to 2.88 Å). S has 4 O (1 at 1.47, 1 at 1.48 and 2 at 1.49 Å). O1 has 1 S at 1.47 Å and 2 Cd at 2.23 and 2.88 Å. O2 has 1 S at 1.48 Å and 2 Cd at 2.29 and 2.77 Å. O3 has 1 S at 1.49 Å and 2 Cd at 2.23 and 2.58 Å. The shortest Cd–S distance is 3.19 Å.", "Formation energy: −1.564 eV per atom, from hcp Cd (space group P6_3/mmc), orthorhombic S₈ (space group Fddd) and O₂ molecules.", "Magnetism: no moments survive from a start with parallel spins.", "Band gap (r²SCAN+D3): 4.06 eV, indirect, from the zone-boundary point k = (0, 0.5, 0) to Γ. The least direct gap is 4.41 eV, at Γ. Here k is in the reciprocal axes of the conventional cell."]}, "run_times": {"this_calculation": ["r²SCAN+D3 single point, 2 runs (12 atoms): 11 s (280 k-points) and 13 s (72 k-points, spin-polarised) on 4 vCPUs (AMD EPYC).", "r²SCAN+D3 relaxation (12 atoms, 72 k-points, 7 steps): 15 s on 4 vCPUs (AMD EPYC).", "r²SCAN+D3 single point with band energies, 2 runs (12 atoms, 72 k-points): 7 s (bands at 18 k-points) and 14 s (bands at 103 k-points) on 4 vCPUs (AMD EPYC).", "s-dftd3, D3 dispersion energies at several volumes (12 atoms): 1 s on 4 vCPUs (Intel Xeon).", "Together these used 4.1 vCPU-minutes."]}}